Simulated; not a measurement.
{"title": "Co-reactant's ligand exchange, on hydroxylated α-Al₂O₃(0001), with 15.3 bridging OH per nm²: first GaMe₃ binds at O–H and loses Me as CH₄; and in this step H₂O replaces the grafted group's Me with OH, releasing CH₄", "sort": "co-reactant's ligand exchange", "process": "Steps of this sort occur in a co-reactant's half-cycle of atomic layer deposition. These molecules and this surface are one of many combinations that were calculated for comparison, and need not be a working process.", "equation": "O–GaMe₂* + H₂O → O–GaMe(OH)* + CH₄", "notation": "A star marks what is bound to the surface. The atoms before a grafted atom count the surface's hydrogens that its ligands have taken, and it may be bonded to more. Me is methyl.", "surface": "hydroxylated α-Al₂O₃(0001), with 15.3 bridging OH per nm², carrying the product of O–H* + GaMe₃ → O–GaMe₂* + CH₄. Its Ga atom is bonded to one O and one OH of the face's own", "molecules": ["GaMe₃, trimethylgallium (TMGa)", "H₂O, water", "CH₄, methane"], "series": [{"series": "on several surfaces: first GaMe₃ binds at X–H and loses Me as CH₄; and in this step H₂O replaces the grafted group's Me with OH, releasing CH₄", "what_changes": "the surface", "here": "hydroxylated α-Al₂O₃(0001), with 15.3 bridging OH per nm²"}, {"series": "on hydroxylated α-Al₂O₃(0001), with 15.3 bridging OH per nm²: first MMe₃ binds at O–H and loses Me as CH₄; and in this step H₂O replaces the grafted group's Me with OH, releasing CH₄", "what_changes": "the central atom M", "here": "Ga"}, {"series": "on hydroxylated α-Al₂O₃(0001), with 15.3 bridging OH per nm²: first GaL₃ binds at O–H and loses L as HL; and in this step H₂O replaces the grafted group's L with OH, releasing HL", "what_changes": "the ligand L", "here": "Me"}], "method": {"slab": "The slab was cut from the bulk crystal, with 4 Al–O₃–Al layers, of which the lowest is held. Each outer Al was replaced by three H. Its back is bare and relaxed. The cell has r²SCAN+rVV10's own lattice constants. For this record DFT relaxed all but the 35 held atoms of the slab's 162 (Al₄₉GaC₂H₂₆O₈₄), in a periodic cell of 12.58 by 12.58 Å at 120° (1.37 nm²) that is 22.5 Å high. Any DFT that went into making the slab beforehand, as for its lattice constants, was done in our DFT code, another plane-wave PAW code.", "dft": "Plane-wave PAW DFT in VASP 6.6.1, with a cutoff of 500 eV, the Γ point alone, Gaussian smearing of 0.01 eV and a dipole correction. Each gas is one molecule in a box, at the same cutoff. The PAW datasets are VASP's Al, C_GW_new, Ga_d, H_GW and O_GW_new, whose projectors are applied in real space on slabs. Structures were converged on r²SCAN+rVV10's own forces, to 0.03 eV/Å unless a doubt says otherwise, by our optimiser, in which a learned potential only chooses the next point. Each energy is then a single point from a fresh start, with its total moment held at a whole number. Where a closed shell on a slab had orbitals that polarise easily, or a narrow gap, a start with opposed moments was tried too, and a triplet if that won, if the gap was narrow or, in r²SCAN+rVV10, if one atom had filled and empty levels close together. A molecule with a small gap was tried at other total moments. Other methods began from r²SCAN+rVV10's moments, and on a slab kept an open shell's total. The lowest state is given, and that search can miss a lower one. The values in HSE06-D3(BJ), rev-vdW-DF2 and RPBE are such single points on r²SCAN+rVV10's structures, and not those methods' own minima or saddles. RPBE has no dispersion term, so can put a state that dispersion binds, as it does a large adsorbed molecule, far too high. The values on a finer k-mesh are single points on the same structures. Short launches in RPBE start each run, seed its spins, and print the charges of r²SCAN+rVV10's orbitals, which they then hold still. Their energies and forces, of which VASP can warn, aren't used.", "search": "Paths were searched with the potential PET-MAD (PET-MAD-S 1.6, learned from r²SCAN without spin), with D3(BJ) added. From 8 choices of reacting atoms it relaxed 220 poses with the bonds half made, tried to climb from 32 of them to saddles, and drove the bonds from 20 other starts, and found 46 paths, repeats included. The choices were of these sorts: at the grafted Ga, with the molecule's hydrogen going straight to the Me; at the grafted Ga, with the molecule's proton passed on by an OH bonded to two Al; at the grafted Ga, with the molecule's proton passed on by an OH bonded to two Al and one Ga. A second learned potential made 176 further searches for saddles and relaxed 200 poses of the adsorbed gas. 8 of the lowest paths were then tried in DFT. The record gives one that runs downhill from the gas if there is one, and otherwise the lowest, preferring those without side reactions. Each saddle has a negative curvature in DFT, and was followed down on both sides. A lower path, or another reaction altogether, may exist. Any barrier between the gas and the path's start wasn't searched for in DFT.", "zero_point_terms": "They are harmonic, from the vibrations of 15 atoms at and around the reacting bonds, with all the others held. Each is for r²SCAN+rVV10's own states, and needn't suit a method whose value is between others. DFT's are from central differences of 0.03 Å, which soften the turning of an X–H, so that a free H₂'s or HF's reads up to about 200i cm⁻¹. "}, "known_errors": ["This sort of step missed our check against measurements. Against 4 measured apparent activation energies, of silanes with silica's OH and of water with Al–CH₃, with zero-point terms added, r²SCAN+rVV10 was off by 0.27 eV on average (31% of their mean size), and too low in 2. On the same structures the error was 0.26 eV (30%) in HSE06-D3(BJ), 0.28 eV (33%) in rev-vdW-DF2, 0.48 eV (56%) in RPBE. Of 5 differences over 0.3 eV between those cases, r²SCAN+rVV10 had the right sign in 3, and was off by 0.45 eV (55%) on average. One reference was measured in supercritical CO₂, and one is our slope through two measured rates. No barrier of a metal precursor, or on a nitride, was checked. As a rough test of energies, one molecule's ligand exchanges in r²SCAN+rVV10 released this share of a whole cycle's measured heat, which includes the film's condensation: 72% for Al₂O₃. These checks, and any counts of repeated searches, are from calculations in our DFT code, another code. On our DFT code's structures for 81 cases, VASP's barriers and energies differed from that code's by a mean 0.016 eV in r²SCAN+rVV10 (1.4% of their mean size), by 0.009 eV or less in HSE06-D3(BJ) and RPBE (under 1%), and by 0.031 eV in rev-vdW-DF2 (3%). In the 38 quickest of 64 cases that were repeated whole, r²SCAN+rVV10's values differed by a median 0.013 eV (1%). But three of those searches ended with another path or site, and had values up to fourfold, or 1.5 eV, apart.", "In 97 random steps of this kind, searched with one potential, a second search with twice the tries found a path more than 0.1 eV lower, or one with no barrier, in 16, where barriers averaged 0.9 eV. Three slower ones hadn't ended, and neither search can find a mechanism that wasn't among its routes.", "In our DFT code, a finer k-mesh moved barriers and reaction energies by under 0.01 eV on average (under 1%), and by 0.17 eV at most.", "Energies are electronic ones, extrapolated to no smearing, with no zero-point, thermal or entropy terms and no spin–orbit coupling. They hold for this slab and coverage, and the slab's size wasn't varied for this case."], "reacting_bonds": {"site_and_mechanism": "at the grafted Ga, with the molecule's hydrogen going straight to the Me", "bonds_to_form": ["H164–C155", "Ga154–O163"], "bonds_to_break": ["O163–H164", "Ga154–C155"]}, "outcome": "One saddle was found on the path.", "values": [{"quantity": "barrier", "definition": "The energy of the saddle less that of the adsorbed complex. The path itself starts 0.05 eV above the latter, and no barrier between those two was calculated.", "eV": {"r²SCAN+rVV10": 1.14, "HSE06-D3(BJ)": 1.18, "rev-vdW-DF2": 1.1, "RPBE": 1.09, "r²SCAN+rVV10 on a finer k-mesh": 1.14}, "agreement": "The slab's 3 methods with dispersion span 0.08 eV, or 7% of r²SCAN+rVV10's value.", "zero_point_term_to_add_eV": {"r²SCAN+rVV10": -0.11}}, {"quantity": "saddle's energy from the gas", "definition": "The energy of the saddle less that of the reactants apart. It's negative where the saddle lies below the gas's level.", "eV": {"r²SCAN+rVV10": 0.36, "HSE06-D3(BJ)": 0.52, "rev-vdW-DF2": 0.42, "RPBE": 0.85, "r²SCAN+rVV10 on a finer k-mesh": 0.36}, "agreement": "The slab's 3 methods with dispersion agree on the sign, and span 0.16 eV, or 44% of r²SCAN+rVV10's value. RPBE, without dispersion, has the same sign as r²SCAN+rVV10.", "zero_point_term_to_add_eV": {"r²SCAN+rVV10": 0.0}}, {"quantity": "reverse barrier", "definition": "The energy of the saddle less that of the path's end.", "eV": {"r²SCAN+rVV10": 1.42, "HSE06-D3(BJ)": 1.47, "rev-vdW-DF2": 1.43, "RPBE": 1.56, "r²SCAN+rVV10 on a finer k-mesh": 1.42}, "agreement": "The slab's 3 methods with dispersion span 0.05 eV, or 4% of r²SCAN+rVV10's value.", "zero_point_term_to_add_eV": {"r²SCAN+rVV10": -0.1}}, {"quantity": "adsorption energy", "definition": "The energy of the adsorbed complex less that of the reactants apart. It's negative where the gas binds. The value includes a change of the surface's own, in which O128–Ga154 parted. Only places near the reacting sites were searched.", "eV": {"r²SCAN+rVV10": -0.78, "HSE06-D3(BJ)": -0.66, "rev-vdW-DF2": -0.68, "RPBE": -0.24, "r²SCAN+rVV10 on a finer k-mesh": -0.78}, "agreement": "The slab's 3 methods with dispersion agree on the sign, and span 0.12 eV, or 15% of r²SCAN+rVV10's value. RPBE, without dispersion, has the same sign as r²SCAN+rVV10.", "zero_point_term_to_add_eV": {"r²SCAN+rVV10": 0.1}}, {"quantity": "reaction energy", "definition": "The energy of the products apart less that of the reactants apart. It's negative where the step releases energy. The surface after was relaxed from this path's end, and may not be in its lowest form.", "eV": {"r²SCAN+rVV10": -0.82, "HSE06-D3(BJ)": -0.71, "rev-vdW-DF2": -0.81, "RPBE": -0.83, "r²SCAN+rVV10 on a finer k-mesh": -0.82}, "agreement": "The slab's 3 methods with dispersion agree on the sign, and span 0.11 eV, or 13% of r²SCAN+rVV10's value. RPBE, without dispersion, has the same sign as r²SCAN+rVV10.", "zero_point_term_to_add_eV": {"r²SCAN+rVV10": 0.06}}, {"quantity": "reaction energy to the lowest product found", "definition": "The same equation's energy, to the lowest product of a separate search over sites and conformers, which a learned potential proposed and DFT relaxed. No path to that product was calculated. This case's series take this value. Its route or site, before it relaxed: at the grafted Ga, with the molecule's proton passed on by an OH bonded to two Al and one Ga. In it O128 is bonded to H164, Al109, Ga154 and Al100; Ga154 is bonded to O114, O163, C159 and O128; O163 is bonded to H165 and Ga154; H164 is bonded to O128.", "eV": {"r²SCAN+rVV10": -1.19, "HSE06-D3(BJ)": -1.08, "rev-vdW-DF2": -1.13, "RPBE": -1.11, "r²SCAN+rVV10 on a finer k-mesh": -1.19}, "agreement": "The slab's 3 methods with dispersion agree on the sign, and span 0.11 eV, or 9% of r²SCAN+rVV10's value. RPBE, without dispersion, has the same sign as r²SCAN+rVV10."}, {"quantity": "reaction energy before anything leaves", "definition": "The energy of the path's end less that of the reactants apart.", "eV": {"r²SCAN+rVV10": -1.06, "HSE06-D3(BJ)": -0.95, "rev-vdW-DF2": -1.01, "RPBE": -0.71, "r²SCAN+rVV10 on a finer k-mesh": -1.06}, "agreement": "The slab's 3 methods with dispersion agree on the sign, and span 0.11 eV, or 10% of r²SCAN+rVV10's value. RPBE, without dispersion, has the same sign as r²SCAN+rVV10.", "zero_point_term_to_add_eV": {"r²SCAN+rVV10": 0.1}}, {"quantity": "desorption energy of what leaves", "definition": "The energy of the products apart less that of the path's end. It includes the surface's relaxation afterwards, and no barrier to it was searched for.", "eV": {"r²SCAN+rVV10": 0.24, "HSE06-D3(BJ)": 0.24, "rev-vdW-DF2": 0.19, "RPBE": -0.12, "r²SCAN+rVV10 on a finer k-mesh": 0.24}, "agreement": "The slab's 3 methods with dispersion agree on the sign, and span 0.05 eV, or 21% of r²SCAN+rVV10's value. RPBE, without dispersion, has the opposite sign to r²SCAN+rVV10.", "zero_point_term_to_add_eV": {"r²SCAN+rVV10": -0.04}}], "rate_constants": {"about": "log₁₀ of rates in s⁻¹ over one saddle at one site, by harmonic transition-state theory. Each takes its method's energies, and r²SCAN+rVV10's quantum vibrations of the atoms that the zero-point terms cover, with those under 50 cm⁻¹ raised to that. The spread is that of the methods with dispersion. It isn't the whole error, since tunnelling, other paths, anharmonic motion and the other atoms' entropy are left out. None is given where a barrier is too low for the theory, or from a molecule that the method binds by under 3kT. They haven't been checked against measurements, and aren't rates of growth or etching.", "tables": [{"of": "From the gas over the saddle. It's for a free site and an ideal gas at 1 Torr, and holds while adsorbed molecules mostly desorb again. None is given where they would mostly fill the site.", "rates": [{"celsius": 100, "log10_per_second": {"r²SCAN+rVV10": -2.3, "HSE06-D3(BJ)": -4.4, "rev-vdW-DF2": -3.1, "RPBE": -8.9}, "spread_in_decades": 2.1}, {"celsius": 200, "log10_per_second": {"r²SCAN+rVV10": -1.3, "HSE06-D3(BJ)": -3.0, "rev-vdW-DF2": -2.0, "RPBE": -6.6}, "spread_in_decades": 1.7}, {"celsius": 300, "log10_per_second": {"r²SCAN+rVV10": -0.7, "HSE06-D3(BJ)": -2.1, "rev-vdW-DF2": -1.2, "RPBE": -5.0}, "spread_in_decades": 1.4}, {"celsius": 400, "log10_per_second": {"r²SCAN+rVV10": -0.2, "HSE06-D3(BJ)": -1.4, "rev-vdW-DF2": -0.7, "RPBE": -3.9}, "spread_in_decades": 1.2}]}, {"of": "From the adsorbed complex over the saddle. The molecule can desorb instead, so this doesn't rank gases by how readily they react.", "rates": [{"celsius": 100, "log10_per_second": {"r²SCAN+rVV10": -0.9, "HSE06-D3(BJ)": -1.4, "rev-vdW-DF2": -0.3, "RPBE": -0.2}, "spread_in_decades": 1.1}, {"celsius": 200, "log10_per_second": {"r²SCAN+rVV10": 2.1, "HSE06-D3(BJ)": 1.7, "rev-vdW-DF2": 2.6, "RPBE": 2.7}, "spread_in_decades": 0.9}, {"celsius": 300, "log10_per_second": {"r²SCAN+rVV10": 4.1, "HSE06-D3(BJ)": 3.7, "rev-vdW-DF2": 4.4, "RPBE": null}, "spread_in_decades": 0.7}, {"celsius": 400, "log10_per_second": {"r²SCAN+rVV10": 5.5, "HSE06-D3(BJ)": 5.2, "rev-vdW-DF2": 5.8, "RPBE": null}, "spread_in_decades": 0.6}]}, {"of": "Backwards from the path's end over the saddle. The molecule can desorb instead, so this doesn't rank gases by how readily they react.", "rates": [{"celsius": 100, "log10_per_second": {"r²SCAN+rVV10": -6.6, "HSE06-D3(BJ)": -7.3, "rev-vdW-DF2": -6.7, "RPBE": null}, "spread_in_decades": 0.7}, {"celsius": 200, "log10_per_second": {"r²SCAN+rVV10": -3.0, "HSE06-D3(BJ)": -3.4, "rev-vdW-DF2": -3.0, "RPBE": null}, "spread_in_decades": 0.4}, {"celsius": 300, "log10_per_second": {"r²SCAN+rVV10": -0.5, "HSE06-D3(BJ)": -1.0, "rev-vdW-DF2": -0.6, "RPBE": null}, "spread_in_decades": 0.5}, {"celsius": 400, "log10_per_second": {"r²SCAN+rVV10": 1.1, "HSE06-D3(BJ)": 0.8, "rev-vdW-DF2": null, "RPBE": null}}]}]}, "notes": ["HSE06-D3(BJ)'s exact exchange is on VASP's coarser grid (PRECFOCK = Fast). "], "states": {"about": "All of these are r²SCAN+rVV10's, unless a key names another method. An atom's number is its place in the cell, and a bonded neighbour is any atom within about 1.3 times the sum of the covalent radii, which at a saddle can be a mere contact. Energies count from the surface before the step, with any arriving gas far away. An imaginary wavenumber is from DFT's curvature along a direction that the optimiser's model gave, so its size is roughly a lower limit. Stiff vibrations are the harmonic ones above 1300 cm⁻¹, of the atoms around the reacting bonds alone. A slab's gap and edges are those of the whole thin slab at its k-points, surface states and underside included, so they aren't the material's own. Where a molecule has no bound empty level, its LUMO is a state of its box. The dipole is the whole cell's, and is positive where its positive end is on top. Bader's charges are from VASP's smooth valence density, in basins that critic2 found, and in tests lay up to 0.23 e from those of our DFT code (about 6% of Si's, and 10% of H's). ", "in_order": [{"state": "the surface before the step", "is": "a minimum", "lengths_Å": {"Ga154–C155": 1.98}, "bonded_neighbours_Å": {"Ga154": "O114 1.87, O128 2.08, C155 1.98, C159 2.00", "C155": "H157 1.09, H156 1.09, H158 1.10, Ga154 1.98"}, "bader_charges_e": {"Ga154": 1.52, "C155": -0.37}, "gap_eV": {"r²SCAN+rVV10": 5.02, "HSE06-D3(BJ)": 5.69}, "band_edges_from_the_vacuum_eV": {"r²SCAN+rVV10": {"highest_filled": -5.84, "lowest_empty": -0.81}, "HSE06-D3(BJ)": {"highest_filled": -6.55, "lowest_empty": -0.87}}, "dipole_e_Å": 0.64}, {"state": "the arriving gas", "is": "a molecule of H₂O", "lengths_Å": {"O163–H164": 0.96}, "stiff_vibrations_per_cm": [1629, 3778, 3882], "bonded_neighbours_Å": {"O163": "H164 0.96, H165 0.96", "H164": "O163 0.96"}, "bader_charges_e": {"O163": -1.25, "H164": 0.62}, "homo_lumo_gap_eV": {"r²SCAN+rVV10": 7.19, "HSE06-D3(BJ)": 7.95}}, {"state": "the adsorbed complex", "is": "a minimum off the path, the lowest that was found with the gas whole, which may lie at another site", "energy_eV": -0.78, "lengths_Å": {"O163–H164": 0.96, "O163–Ga154": 2.15, "H165–O129": 1.48}, "bonded_neighbours_Å": {"O129": "H151 0.98, Al110 1.86, Al101 1.98", "Ga154": "O114 1.85, O163 2.15, C159 1.98, C155 1.99", "O163": "H164 0.96, H165 1.04, Ga154 2.15", "H164": "O163 0.96", "H165": "O163 1.04"}, "bader_charges_e": {"O129": -1.5, "Ga154": 1.52, "O163": -1.31, "H164": 0.64, "H165": 0.68, "sum over the atoms from the gas": 0.0}, "gap_eV": {"r²SCAN+rVV10": 4.75, "HSE06-D3(BJ)": 5.42}, "dipole_e_Å": 0.8, "other_bonds_since_the_reactants": "O128–Ga154 parted"}, {"state": "the path's start", "is": "a minimum", "energy_eV": -0.74, "lengths_Å": {"H164–C155": 2.95, "Ga154–O163": 2.23, "O163–H164": 0.96, "Ga154–C155": 1.99}, "other_bonds_since_the_reactants": "O128–Ga154 parted"}, {"state": "the saddle", "is": "a saddle", "energy_eV": 0.36, "lengths_Å": {"H164–C155": 1.44, "Ga154–O163": 2.0, "O163–H164": 1.24, "Ga154–C155": 2.27}, "angles_deg": {"O163–H164–C155": 163, "Ga154–C155–H164": 55, "H164–O163–Ga154": 66, "C155–Ga154–O163": 77}, "imaginary_wavenumber_per_cm": 1305, "bonded_neighbours_Å": {"Ga154": "O114 1.80, O163 2.00, H164 1.87, C159 1.94, C155 2.27", "C155": "H157 1.09, H158 1.10, H156 1.10, Ga154 2.27", "O163": "H165 0.99, H164 1.24, Ga154 2.00", "H164": "O163 1.24, Ga154 1.87"}, "bader_charges_e": {"Ga154": 1.62, "C155": -0.4, "O163": -1.29, "H164": 0.44}, "gap_eV": {"r²SCAN+rVV10": 4.79, "HSE06-D3(BJ)": 5.39}, "dipole_e_Å": 0.42, "other_bonds_since_the_reactants": "O128–Ga154 parted"}, {"state": "the path's end", "is": "a minimum", "energy_eV": -1.06, "lengths_Å": {"H164–C155": 1.09, "Ga154–O163": 1.83, "O163–H164": 2.8, "Ga154–C155": 3.45}, "bonded_neighbours_Å": {"Ga154": "O114 1.79, O163 1.83, C159 1.93", "C155": "H157 1.09, H156 1.09, H158 1.09, H164 1.09", "O163": "H165 0.98, Ga154 1.83", "H164": "C155 1.09"}, "bader_charges_e": {"Ga154": 1.62, "C155": -0.07, "O163": -1.31, "H164": 0.01}, "gap_eV": {"r²SCAN+rVV10": 5.05, "HSE06-D3(BJ)": 5.8}, "dipole_e_Å": 0.47, "other_bonds_since_the_reactants": "O128–Ga154 parted"}, {"state": "the surface after the step", "is": "a minimum", "lengths_Å": {"Ga154–O163": 1.83}, "stiff_vibrations_per_cm": [1441, 1445, 3037, 3127, 3141, 3501, 3602], "bonded_neighbours_Å": {"Ga154": "O114 1.79, O163 1.83, C159 1.93", "O163": "H165 0.98, Ga154 1.83"}, "bader_charges_e": {"Ga154": 1.62, "O163": -1.28}, "gap_eV": {"r²SCAN+rVV10": 5.06, "HSE06-D3(BJ)": 5.81}, "band_edges_from_the_vacuum_eV": {"r²SCAN+rVV10": {"highest_filled": -6.11, "lowest_empty": -1.05}, "HSE06-D3(BJ)": {"highest_filled": -6.88, "lowest_empty": -1.07}}, "dipole_e_Å": 0.43, "other_bonds_since_the_reactants": "O128–Ga154 parted"}, {"state": "the leaving gas", "is": "a molecule of CH₄", "lengths_Å": {"H164–C155": 1.09}, "bonded_neighbours_Å": {"C155": "H157 1.09, H156 1.09, H164 1.09, H158 1.09", "H164": "C155 1.09"}, "bader_charges_e": {"C155": 0.06, "H164": 0.0}, "homo_lumo_gap_eV": {"r²SCAN+rVV10": 9.67, "HSE06-D3(BJ)": 10.15}}]}, "structures": {"about": "Positions in Å of the reacting groups and the atoms that hold them, with the vacuum along +z. The slab is periodic in its plane, so two bonded atoms may be printed a cell apart. The minima and saddles are r²SCAN+rVV10's.", "the path's start": "O114 1.59 6.69 12.64; Ga154 1.75 6.32 14.45; C155 3.52 6.39 15.35; H156 4.24 5.70 14.91; H157 3.39 6.10 16.40; H158 3.97 7.39 15.36; C159 0.26 5.51 15.42; O163 1.32 8.48 14.83; H164 1.79 8.76 15.62; H165 1.80 8.88 14.03", "the saddle": "O114 1.58 6.69 12.60; Ga154 1.41 6.41 14.37; C155 3.37 6.53 15.51; H156 3.63 5.63 14.92; H157 3.22 6.22 16.54; H158 4.27 7.16 15.47; C159 0.27 5.32 15.49; O163 1.48 8.31 14.99; H164 2.47 7.63 15.32; H165 1.82 8.80 14.20", "the path's end": "O114 1.58 6.68 12.58; Ga154 1.14 6.51 14.31; C155 4.30 6.41 15.69; H156 3.95 5.66 14.97; H157 4.32 5.98 16.69; H158 5.30 6.74 15.41; C159 0.81 5.09 15.57; O163 1.10 8.23 14.92; H164 3.62 7.27 15.69; H165 1.63 8.74 14.28"}, "run_times": ["search for the lowest product with the learned potential PET-MAD and D3(BJ), 2 runs (165 to 167 atoms): 579 to 740 s each on 16 vCPUs (AMD EPYC).", "first guesses at the step's saddles with the learned potential PET-MAD and D3(BJ), 2 runs (165 to 167 atoms): 631 to 961 s each on 16 vCPUs (AMD EPYC).", "relaxations with a learned potential, and not DFT, 3 runs (160 to 165 atoms): 37 to 49 s each on one shared H100.", "checks of the proposed structures with the learned potential PET-MAD and D3(BJ), 3 runs (165 to 167 atoms): 87 to 702 s each on 8 vCPUs (AMD EPYC).", "r²SCAN+rVV10 relaxation in VASP, with the learned potential PET-MAD choosing the steps, 15 runs (154 to 165 atoms): 382 to 10,904 s each on 32 vCPUs (AMD EPYC, Intel Xeon).", "r²SCAN+rVV10 single point in VASP, after a rough start in RPBE, 24 runs (154 to 165 atoms): 301 to 883 s each on 32 vCPUs (AMD EPYC, Intel Xeon).", "r²SCAN+rVV10 relaxation of a molecule in VASP, with the learned potential PET-MAD choosing the steps, 4 runs (3 to 13 atoms): 92 to 440 s each on 8 vCPUs (AMD EPYC, Intel Xeon).", "r²SCAN+rVV10 single point of a molecule in VASP, after a rough start in RPBE, 6 runs (3 to 13 atoms): 31 to 241 s each on 8 vCPUs (AMD EPYC, Intel Xeon).", "search for the step's paths with the learned potential PET-MAD and D3(BJ) (165 atoms): 4,989 s on 16 vCPUs (Intel Xeon).", "searches for saddles and their ends with a learned potential, and not DFT, 3 runs (165 atoms): 33 to 421 s each on one shared H100.", "turning groups about their bonds, with no energies: 4 s on 4 vCPUs (Intel Xeon).", "r²SCAN+rVV10 search for saddles and their ends in VASP, with the learned potential PET-MAD choosing the steps (165 atoms): 10,276 s on 32 vCPUs (AMD EPYC).", "rev-vdW-DF2 single point in VASP, after a rough start in RPBE, 6 runs (160 to 165 atoms): 278 to 440 s each on 16 vCPUs (AMD EPYC, Intel Xeon).", "RPBE single point in VASP, after a rough start in RPBE, 6 runs (160 to 165 atoms): 247 to 317 s each on 16 vCPUs (AMD EPYC, Intel Xeon).", "HSE06-D3(BJ) single point in VASP, after a rough start in RPBE, 6 runs (160 to 165 atoms): 687 to 1,504 s each on 32 vCPUs (AMD EPYC).", "rev-vdW-DF2 single point of a molecule in VASP, after a rough start in RPBE, 2 runs (3 to 5 atoms): 31 to 45 s each on 8 vCPUs (AMD EPYC, Intel Xeon).", "RPBE single point of a molecule in VASP, after a rough start in RPBE, 2 runs (3 to 5 atoms): 17 to 21 s each on 8 vCPUs (AMD EPYC, Intel Xeon).", "HSE06-D3(BJ) single point of a molecule in VASP, after a rough start in RPBE, 2 runs (3 to 5 atoms): 25 to 37 s each on 8 vCPUs (AMD EPYC).", "r²SCAN+rVV10 force constants by finite differences in VASP, 5 runs (160 to 165 atoms): 7,331 to 17,304 s each on 32 vCPUs (AMD EPYC, Intel Xeon).", "r²SCAN+rVV10 force constants by finite differences in VASP, 2 runs (3 to 5 atoms): 363 to 677 s each on 8 vCPUs (AMD EPYC)."]}